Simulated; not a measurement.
{"fragment": "Cl", "formula": "Cl", "covered_by": "CH3*, 12 in the cell, or 7.8 a nm²", "face": "NbSi₂(10-12)", "about": "Part of a network of reactions for the thermal atomic layer deposition of NbSi2 on itself. The slab was cut from the crystal at rev-vdW-DF2's lattice (a = 4.810, c = 6.607 Å), and is 7.6 Å thick, with its lowest 52% of atoms held and Si outermost. In rev-vdW-DF2 it had the lowest surface energy, by only 1 to 3%, of 24 endings of 6 low-index faces that aren't polar, each in its smallest cell, at chemical potentials midway between those of the film's equilibria with its two neighbouring solids. In rev-vdW-DF2's tests of this slab with Cl, CO and an adatom, a finer k-mesh than the energies' moved an energy of adsorption by up to 0.006 eV (0.5%), a wider cell (where the site was the same) by 0.01 eV (1.0%), and more held layers by 0.03 eV (2.5%), where the percentages are of those energies' mean size.", "method": "Plane-wave PAW DFT in our DFT code. rev-vdW-DF2 made the structures and vibrations, from starts that learned potentials proposed, and r²SCAN+rVV10, optB88-vdW and RPBE are single points on those structures. optB88-vdW is close kin to rev-vdW-DF2, so their agreement shows little. RPBE has no dispersion, so it binds large fragments too weakly, to the slab and to each other. A star marks what is adsorbed. Energies are electronic, with no zero-point energy unless they say so. PET-MAD ran with D3 dispersion. The slab is Nb27Si60, with its lowest 45 atoms held, in a cell of 1.53 nm² by 25 Å, with a dipole correction. Its k-mesh is 2×2 shifted for structures and 3×3 shifted for energies, which are extrapolated from a Gaussian smearing of 0.2 eV. Each energy had a search for lower electronic states. rev-vdW-DF2's also tested for a magnet, and the other methods have spin only where it found one. In a bond or a structure the slab's atoms are marked (s) and the layer's (l), and z is from the slab's highest atom under the layer alone. Atoms count as bonded within 1.22 times the sum of their covalent radii plus 0.1 Å, and hollows of different stacking aren't told apart. Wavenumbers are with the slab held still, so by the reduced mass the stretch of a bond to one of its atoms is too low, by up to about half where that atom is much the lighter. The layer is held still too, so the stretch of a heavy atom's bond to one of its light atoms can be several times too low. The layer's copies are spectators, and whatever the equation names is added to them. Every structure has that same count, which stay whole on the slab but are arranged anew, and its energy is taken against the layer alone, as its own search arranged it, which needn't be the lowest way. What is added can squeeze the spectators into the rest of a small cell, which can cost more than on a wide face at this coverage. Only a metal atom that is added, bare or in a complex, may bond to spectators, and not if one of its ligands is their like. Any other bond to one counts as another species, and so as another step. Whether such a layer would form, or last at a process's temperature, isn't tested here.", "the_layer_alone_in_rev-vdW-DF2": {"copies_by_their_bonds": {"C to 1 Si": 6, "C to 1 Nb and 1 Si; H to 1 Nb": 5, "C to 1 Nb": 1}, "it_rebuilds_the_face": "It moves atoms of the slab by up to about 1.5 Å."}, "known_errors": ["Against 9 binding energies of H, O and small molecules on Ru, Rh and Ir, derived from measurements, the mean absolute error was 0.33 eV (29% of the mean size) in rev-vdW-DF2, 0.49 (43%) in r²SCAN+rVV10, 0.33 (29%) in optB88-vdW and 0.29 (25%) in RPBE. In rev-vdW-DF2, all of them were too strong. RPBE's error is mostly that of NH₃ and two alkanes, which it binds too weakly or not at all. In rev-vdW-DF2, 7 differences between them of over 0.2 eV (0.61 on average) were 25% off, and 100% had the right sign. So rev-vdW-DF2 missed our pass mark (0.2 eV and 25%, with differences under 50% off and 85% right in sign). Trends between faces are barely tested. No measured case had a halogen, a precursor or a large ligand, or was on Mo or a compound.", "That check is of clean faces. Among spectators only two values were checked, water's binding among O on Ru and CO's barrier to burning among O on Rh (with 0.44 of a layer, against the measured 0.5), and the mean absolute error was 0.18 eV (20% of the mean size) in rev-vdW-DF2, 0.33 (37%) in r²SCAN+rVV10, 0.18 (21%) in optB88-vdW and 0.27 (30%) in RPBE. These are too few for a pass.", "A lower arrangement may exist. A fragment that is no step's reactant has seldom had such a start.", "Of 161 random states and tops on covered faces, a search twice as long from another seed found one lower by over 0.1 eV for 29 (18%), by 1.12 eV at most, and only a higher one for 25. It found one for 1 of the 2 that had none.", "In 14 random cases with no spin in the narrower cells, VASP's r²SCAN+rVV10 gave the saddles' heights over their two ends within 0.008 eV of this program's on average (1.0% of their mean size), and 0.04 eV at worst."], "search": "The learned potential PET-MAD relaxed 118 starts, and then 64 changes to the lowest. Some were set aside, as one of the slab's atoms left its site (6 starts); two spectators came within bonding distance (2 starts). Another learned potential relaxed the lowest again. DFT relaxed 4 of the proposed structures.", "reaction": "Cl(g) → Cl*", "its_energy_eV": {"covered": {"rev-vdW-DF2": -3.49, "r²SCAN+rVV10": -3.49, "optB88-vdW": -3.47, "RPBE": -2.8, "range": "0.69 eV, 21% of their mean size (0.02 eV without RPBE)", "signs": "agree"}, "clean": {"rev-vdW-DF2": -3.73, "r²SCAN+rVV10": -3.81, "optB88-vdW": -3.67, "RPBE": -3.22}}, "rise_from_the_clean_face_eV": {"rev-vdW-DF2": 0.24, "r²SCAN+rVV10": 0.32, "optB88-vdW": 0.2, "RPBE": 0.42, "range": "0.22 eV, 75% of their mean size (0.12 eV without RPBE)", "signs": "agree"}, "in_rev-vdW-DF2": {"bonded": "Cl to 2 Nb", "bonded_on_the_clean_face": "Cl to 1 Nb and 1 Si", "bonds_to_the_slab_Å": {"Cl1–Nb(s)": [2.63, 2.68]}, "bader_charge_e": -0.63, "work_function_eV": {"the_layer_alone": 3.68, "with_it": 3.75}, "wavenumbers_cm-1": "135 200 219", "to_the_nearest_spectators_Å": ["Cl1–H(l) 2.53", "Cl1–H(l) 2.62", "Cl1–H(l) 2.71"], "structure_Å": "Cl1 0.00 0.00 0.45; Nb(s) -0.14 1.49 -1.77; Nb(s) 1.19 -1.29 -1.51; H(l) -0.35 -2.12 1.78; H(l) -1.00 2.36 -0.08; H(l) -2.58 -0.46 1.13"}, "notes_on_the_results": {"doubts": ["Cl*, with the layer, moves an atom of the slab by about 1.38 Å, so it doesn't simply lie on the face as that was cut."]}, "run_times": ["a search for a fragment's layers with the learned potential PET-MAD (167 atoms): 6,294 s on 16 vCPUs (AMD EPYC).", "anneals by molecular dynamics, and relaxations with a learned potential, and not DFT (135 atoms): 96 s on one shared H100.", "relaxations with a learned potential, and not DFT, 2 runs (135 to 136 atoms): 2 s each on one shared H100.", "rev-vdW-DF2 relaxation of a slab in our DFT code, 9 runs (135 to 136 atoms): 147 to 370 s each on 16 vCPUs (AMD EPYC, Intel Xeon).", "rev-vdW-DF2 single point on a slab in our DFT code, with a search for lower electronic states, 3 runs (135 to 136 atoms): 59 to 356 s each on 16 vCPUs (AMD EPYC, Intel Xeon).", "a search for a fragment's poses with the learned potential PET-MAD (88 atoms): 86 s on 16 vCPUs (AMD EPYC).", "a search for a fragment's poses among spectators with the learned potential PET-MAD (136 atoms): 944 s on 16 vCPUs (AMD EPYC).", "r²SCAN+rVV10 single point on a slab in our DFT code, with a search for lower electronic states, 2 runs (135 to 136 atoms): 246 to 260 s each on 16 vCPUs (AMD EPYC, Intel Xeon).", "optB88-vdW single point on a slab in our DFT code, with a search for lower electronic states, 2 runs (135 to 136 atoms): 78 to 167 s each on 16 vCPUs (AMD EPYC, Intel Xeon).", "RPBE single point on a slab in our DFT code, with a search for lower electronic states, 2 runs (135 to 136 atoms): 41 to 64 s each on 16 vCPUs (AMD EPYC).", "rev-vdW-DF2 force constants of an adsorbate by finite differences in our DFT code (136 atoms): 270 s on 16 vCPUs (Intel Xeon)."]}